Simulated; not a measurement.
{"property": "core-level binding energies and their shifts (XPS)", "surface": "Ru(0001), with a quarter layer of O in hcp hollows (2×2)", "species": "CH3F (fluoromethane), adsorbed whole. Its F is bonded to 1 Ru of the surface.", "structure_from": "r²SCAN+rVV10 in our DFT code relaxed it, after a search with a learned potential. It's the lowest structure found in which the adsorbate stays whole, and its reactions, which may lead lower, weren't searched for. In that functional it lies at -0.62 eV from the clean slab and the free adsorbate.", "series": ["Core levels after adsorption of the fluoromethanes on Ru(0001), with a quarter layer of O in hcp hollows (2×2), changing the number of F", "Core levels after adsorption of compounds of C on Ru(0001), with a quarter layer of O in hcp hollows (2×2), changing the ligands", "Core levels after adsorption of CH3F on the metals, nitrides and oxides that meet in selective deposition, changing the surface", "Core levels after adsorption of CH3F on Ru(0001), changing how the surface is ended"], "slab": "The slab was cut from the bulk crystal, with 4 atomic layers. The lowest 2 are held at the bulk's places. Here its cell has 64 Ru, 4 O, C, 3 H and F in all, on 1.01 nm², which makes 0.99 of the added species per nm².", "definition": "A binding energy is the energy that takes one electron out of that atom's core shell, with the other electrons relaxed and the nuclei held, as in the main line of an X-ray photoelectron spectrum (XPS). It counts from the Fermi level. For a shift from a gas, the clean face's work function is added. A shift is this line less the other, so that a positive one is a higher binding energy. Its initial-state part is the change in the depth of the shell's Kohn–Sham level without a hole, and its final-state part is the rest, which is negative where the hole is better screened. Satellites, multiplets and vibrations are left out.", "method": "Plane-wave PAW DFT in VASP 6.6.1, in r²SCAN, RPBE and PBEsol, all on that one structure, with a cutoff of 450 eV, real-space projectors, Gaussian smearing of 0.15 eV, a shifted 3×3 mesh, and the Coulomb kernel cut off across the vacuum. The PAW files are Ru, O, C, H and F. Each energy is the difference of two self-consistent total energies, with and without the hole (ΔSCF). The hole is spherical and has no spin, and the rest of the core is frozen. The runs have no spin. The electron goes to the Fermi level. Our own classical correction, for a charge and its mirror image with the calculated dipole, takes out the repulsion of the hole's periodic images. Charges are Bader's, from critic2, and count the hole's own. They're only a rough guide to a shift, since a hole makes its atom's basin swell, and the border between two atoms of one element moves easily. So a species' gain of Bader electrons overstates what the hole draws from the slab, most of all where its atom is bonded to the surface. A bond here is a distance within about 0.4 Å of the sum of two covalent radii.", "scale": "The calculation gives only differences, so each functional is made to match one measured line of each element, which no shift depends on: F 1s at 694.31 eV in HF gas (as given by Beach, 1985); C 1s at 290.84 eV in CH4 gas (as given by Wang and Chong, 2025); Ru 3d5/2 at 280 eV from the Fermi level in ruthenium (as given by the X-Ray Data Booklet).", "known_errors": "Our lab check was on faces of metals, clean and with atoms or small molecules. r²SCAN missed 19 measured shifts of the substrate's own top atoms by 0.07 eV on average, or 20% of their mean size (RPBE by 0.06 eV and PBEsol by 0.06 eV), and by 0.1 at most, and had the right sign in 15 of the 15 of 0.2 eV or more. It missed 34 binding energies by 0.20 eV on average, or 0.05% (RPBE by 0.26 eV and PBEsol by 0.27 eV), and by 0.7 at most. In a change of those from one species or surface to another it missed by 0.29 eV, or 23% of the changes' mean size. That met our own marks. It had no case like this one, with such a species on this sort of substrate, so these values' errors may be larger. On the molecules by which we chose the PAW files, r²SCAN's shifts differed on average from those of all-electron PySCF, whose whole core relaxes, by 0.03 eV for F (3%; 8 molecules; 0.01 eV in the final-state part alone), 0.05 eV for C (1%; 10 molecules; 0.03 eV in the final-state part alone) and 0.34 eV for Ru (5%; 3 molecules; 0.07 eV in the final-state part alone). In tests on Al, Cu or Ru, a line moved by 0.02 eV on average and 0.07 at most with the holes twice as far apart, at the same coverage (6 holes, in PBEsol); by 0.01 eV on average and 0.02 at most with a finer k-mesh (6 holes, in PBEsol); by 0.04 eV on average and 0.14 at most with a cutoff of 600 eV and exact projectors (6 holes, in r²SCAN). At the top of a tall species the holes' distance moved one by 0.11 eV. No thicker slab of a metal was tested. No shift of a surface species from a free molecule was checked against measurements, and such a one also has the error of the face's vacuum level. The lines are for this coverage, and include the field of the species in the other cells. In three PBEsol tests outside metals, a quarter of the coverage moved a line by 0.14 to 0.37 eV, or 14 to 27% of the species' change to the vacuum level. A line also depends on its structure: bonds 0.02 Å shorter moved one molecule's Hf 4f by 0.22 eV.", "substrate": {"about": "Its own lines are of a hole in a supercell of 96 atoms of the bulk crystal, at the slab's calculated lattice. The scales' crystals have lattices of their own, so even a pure metal's line can differ a little from the one that sets its scale.", "binding_energy_eV": {"Ru 3d5/2": {"r²SCAN": 279.99, "RPBE": 280.0, "PBEsol": 279.99}}, "clean_face's_work_function_eV": {"r²SCAN": 5.21, "RPBE": 5.02, "PBEsol": 5.3}, "work_function_with_the_species_in_r²SCAN_eV": 4.49}, "lines": [{"line": "F 1s", "atom": "F1", "which_is": "F in CH3F, bonded to C, and to Ru of the surface", "atoms_like_it_with_itself": 1, "bond_lengths_ang": {"C": [1.42], "surface Ru": [2.33]}, "height_over_the_clean_face's_outermost_heavy_atom_ang": 1.1, "binding_energy_eV": {"r²SCAN": 686.54, "RPBE": 686.43, "PBEsol": 686.41}, "shifts": [{"from": "free CH3F's F bonded to C", "eV": {"r²SCAN": -1.1, "RPBE": -1.38, "PBEsol": -1.25}, "initial-state_part_in_r²SCAN_eV": 1.99, "final-state_part_in_r²SCAN_eV": -3.09}], "in_r²SCAN": {"bader_charge_without_and_with_the_hole_e": [-0.67, -0.01], "species'_gain_of_bader_electrons_with_the_hole": 0.34, "correction_for_the_hole's_images_already_included_eV": -0.05}}, {"line": "C 1s", "atom": "C2", "which_is": "C in CH3F, bonded to 3 H and F", "atoms_like_it_with_itself": 1, "bond_lengths_ang": {"H": [1.09, 1.09, 1.09], "F": [1.42]}, "height_over_the_clean_face's_outermost_heavy_atom_ang": 2.1, "binding_energy_eV": {"r²SCAN": 286.87, "RPBE": 286.72, "PBEsol": 286.57}, "shifts": [{"from": "free CH3F's C bonded to 3 H and F", "eV": {"r²SCAN": -1.52, "RPBE": -1.76, "PBEsol": -1.67}, "initial-state_part_in_r²SCAN_eV": 1.1, "final-state_part_in_r²SCAN_eV": -2.62}], "in_r²SCAN": {"bader_charge_without_and_with_the_hole_e": [0.44, -0.62], "species'_gain_of_bader_electrons_with_the_hole": 0.48, "correction_for_the_hole's_images_already_included_eV": -0.09}}, {"line": "Ru 3d5/2", "atom": "Ru3", "which_is": "surface Ru bonded to 9 Ru, and to F of the species", "atoms_like_it_with_itself": 1, "bond_lengths_ang": {"Ru": "2.57 to 2.71", "species F": [2.33]}, "height_over_the_clean_face's_outermost_heavy_atom_ang": -1.2, "binding_energy_eV": {"r²SCAN": 279.61, "RPBE": 279.62, "PBEsol": 279.66}, "shifts": [{"from": "the substrate's own line", "eV": {"r²SCAN": -0.38, "RPBE": -0.37, "PBEsol": -0.33}, "initial-state_part_in_r²SCAN_eV": -0.32, "final-state_part_in_r²SCAN_eV": -0.06}], "in_r²SCAN": {"bader_charge_without_and_with_the_hole_e": [0.11, -0.17], "correction_for_the_hole's_images_already_included_eV": 0.0}}], "agreement_of_the_functionals": {"shifts_whose_sign_they_agree_on": 3, "shifts_whose_sign_they_disagree_on": 0, "their_mean_span": "0.19 eV, or 19% of the shifts' mean size"}, "clean_face's_top_atoms'_binding_energies_in_r²SCAN_eV": ["Ru bonded to O and 9 Ru, 1.1 Å deep: 280.10", "Ru bonded to 9 Ru, 1.2 Å deep: 279.49", "Ru bonded to 12 Ru, 3.2 Å deep: 280.20"], "structure": {"about": "In Å, with z along the outward normal. The atoms with lines are numbered, and the rest of the species and the slab's nearest atoms follow.", "cell_ang": [[10.788, 0.0, 0.0], [-5.394, 9.343, 0.0], [0.0, 0.0, 21.0]], "atoms": ["F1 0.00 0.00 0.00", "C2 0.02 -1.08 0.93", "Ru3 0.01 -0.15 -2.33", "H 0.01 -0.62 1.92", "H 0.94 -1.64 0.75", "H -0.86 -1.68 0.75", "Ru 0.02 -1.73 -4.34", "Ru -1.36 0.65 -4.35", "Ru 1.39 0.64 -4.34", "O 2.70 -1.70 -1.12", "O -2.67 -1.70 -1.12", "Ru -1.26 -2.54 -2.26", "Ru -2.70 -0.06 -2.26", "Ru 1.29 -2.53 -2.27", "Ru -1.42 2.15 -2.26", "Ru 2.72 -0.06 -2.26", "Ru 1.45 2.15 -2.26", "O 0.02 2.96 -1.13"]}, "run_times": ["the ground state of a slab in VASP, in PBEsol and then RPBE and then r²SCAN (73 atoms): 2,651 s on 16 vCPUs (Intel Xeon).", "a core hole of a slab in VASP, in PBEsol and then RPBE and then r²SCAN, 3 runs (73 atoms): 1,126 to 1,681 s each on 16 vCPUs (AMD EPYC, Intel Xeon)."]}